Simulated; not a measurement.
{"formula": "BaDy2CuO5", "space_group": "Pnma", "property": "a calculation that gave no result", "of": "the electronic and static permittivities, Born charges and optical vibrations at Γ", "method": {"name": "the dielectric response, starting from the crystal as relaxed in B3LYP", "program": "our DFT code", "in_general": "Perturbation theory gives the electronic permittivity and, except in most magnets, the Born charges. Where it can't take the ground state's functional, another stands in. Harmonic vibrations give the ions' part. Against measurements, r²SCAN's electronic permittivity was typically 5% off (HSE06's 2%), at worst 31% high or 66% low, and the top frequency 3%. Across 120 crystals, r²SCAN's static permittivity was typically 4% off below 20, and 21% above. Our DFT code gives the electrons' response and force constants. A repeat uses VASP. Our own scripts take slopes where runs give only forces or Berry phases, impose symmetry and sum rules, find the modes, and apply Gonze and Lee's formulas.", "caveats": ["Our PAW files hold the 4f electrons of Dy in the core, as those of a trivalent ion, so its 4f moments and levels are left out unless a method treats that shell by name."]}, "notes": ["Its times may leave out other runs that it had begun."], "structure": {"cell": {"a": 12.261, "b": 5.707, "c": 7.273}, "sites": [["Ba", "4c", 0.0952, 0.25, 0.0681], ["Dy", "4c", 0.2133, 0.25, 0.6127], ["Dy", "4c", 0.4268, 0.25, 0.8951], ["Cu", "4c", 0.3393, 0.25, 0.2811], ["O", "4c", 0.4016, 0.25, 0.5832], ["O", "8d", 0.0695, 0.5069, 0.6596], ["O", "8d", 0.2286, 0.0049, 0.3536]], "relaxed_in": "B3LYP", "starting_structure": "a measured one from the Crystallography Open Database"}, "notes_on_the_results": {"notes": ["It was stopped before it finished."]}, "run_times": {"this_calculation": ["Our DFT code, B3LYP DFPT Γ-point phonons with their ground state, unfinished (72 atoms, 4 k-points, spin-polarised): 15 h on 32 vCPUs (Intel Xeon).", "Our DFT code, B3LYP single point, unfinished (72 atoms, 6 k-points, spin-polarised): 20 h on 16 vCPUs (Intel Xeon).", "Together these used 800 vCPU-hours."]}}